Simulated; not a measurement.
{"formula": "CsZnPO4", "space_group": "Pna2_1", "property": "piezoelectric response", "method": {"name": "r²SCAN, from the Berry phases and stresses of strained cells, the Born charges and the vibrations at Γ, at 0 K", "program": "dft", "known_error": "In our tests of r²SCAN on three crystals like wurtzite, d₃₃ was 2 to 20% from the measured one, and a soft crystal's coefficients, or those whose electrons' and atoms' parts largely cancel, can be much further off."}, "notes": ["The remaining notes are on the crystal's structure and ground state.", "The gap in r²SCAN is typically 20 to 30% too narrow, by our tests."], "caution": "Some of these results are doubtful; see the notes after them.", "structure": {"cell": {"a": 9.387, "b": 9.269, "c": 5.406}, "sites": [["Cs", "4a", 0.0033, 0.2061, 0], ["Zn", "4a", 0.174, 0.5852, 0.0056], ["P", "4a", 0.1923, 0.4134, 0.5068], ["O", "4a", 0.0306, 0.3928, 0.5098], ["O", "4a", 0.2361, 0.7757, 0.105], ["O", "4a", 0.2362, 0.5411, 0.6743], ["O", "4a", 0.2449, 0.4447, 0.2411]], "relaxed_in": "r²SCAN", "starting_structure": "a calculated one from the Materials Project"}, "values": {"largest_longitudinal_e_C_per_m2": null, "largest_longitudinal_d_pC_per_N": null, "largest_shear_d_pC_per_N": null, "size_of_hydrostatic_d_pC_per_N": null, "largest_longitudinal_g_mV_m_per_N": null, "largest_thickness_coupling_k2_percent": null, "largest_shear_thickness_coupling_k2_percent": null, "largest_clamped_film_e31f_C_per_m2": null, "largest_harvesting_figure_GPa": null, "e_C_per_m2": null, "d_pC_per_N": null}, "ground_state": {"method": "r²SCAN", "program": "dft", "energy_above_hull_meV_per_atom": 0, "magnetic_order": "none"}, "notes_on_the_results": {"notes": ["No reliable coefficients were found. A vibration at Γ is imaginary, at 30i cm⁻¹, so in r²SCAN the crystal would distort, unless zero-point motion or heat holds it. The response to a strain is given only at a minimum. That vibration's kinetic energy is 58% O and 31% Cs. Moving the atoms along the vibration at 30i cm⁻¹ would lower the space group to P2_1."]}, "run_times": {"this_property": ["r²SCAN DFPT Γ-point phonons, permittivity and Born charges with their ground state (28 atoms, 24 k-points, further k-points of its own for the field's response): 2.7 min on 16 vCPUs (Intel Xeon)."]}}